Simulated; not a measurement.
{"formula": "In2Se3", "space_group": "C2/m", "property": "electric field gradients and quadrupole couplings", "method": {"name": "r²SCAN+rVV10", "program": "dft", "known_error": "In our tests on 74 crystals, 83 quadrupole couplings of various elements lay typically 10% from the measured ones, and within 25% four times in five, though small ones can be far off."}, "notes": ["The gradients are for atoms at rest. Vzz is the tensor's principal value of largest size. A coupling is the size of eQVzz/h, for the isotope's tabulated quadrupole moment Q (Stone, IAEA, INDC(NDS)-0833, 2021). A site's number counts its element's sites in the structure's order.", "Spin–orbit coupling is left out, which can move the gradients at and beside In. In our tests it moved some heavy elements' by next to nothing, and Bi's in Bi₂Se₃ by over half."], "caution": "The crystal's structure or ground state is in some doubt; see the notes after the results.", "structure": {"cell": {"a": 6.817, "b": 11.848, "c": 6.868, "beta": 110.1}, "sites": [["In", "2a", 0, 0, 0], ["In", "2d", 0, 0.5, 0.5], ["In", "4g", 0, 0.347, 0], ["Se", "4i", 0.2486, 0, 0.7366], ["Se", "8j", 0.2447, 0.3376, 0.7663]], "relaxed_in": "r²SCAN+rVV10", "starting_structure": "a calculated one from the Alexandria database"}, "values": {"sites": {"In1": {"Vzz_1e21_V_per_m2": 14.1, "asymmetry": 0.0, "Vzz_axis": "towards a neighbouring Se", "isotope": "115In", "quadrupole_coupling_size_MHz": 263, "highest_NQR_line_MHz": 43.8}, "In2": {"Vzz_1e21_V_per_m2": -1.9, "asymmetry": 0.31, "Vzz_axis": "at 12° to its shortest bond (to Se)", "isotope": "115In", "quadrupole_coupling_size_MHz": 35.6, "highest_NQR_line_MHz": 5.88}, "In3": {"Vzz_1e21_V_per_m2": -7.77, "asymmetry": 0.45, "Vzz_axis": "towards a neighbouring Se", "isotope": "115In", "quadrupole_coupling_size_MHz": 145, "highest_NQR_line_MHz": 23.8}, "Se1": {"Vzz_1e21_V_per_m2": 9.87, "asymmetry": 0.08}, "Se2": {"Vzz_1e21_V_per_m2": -5.82, "asymmetry": 0.68}}}, "ground_state": {"method": "r²SCAN+rVV10", "program": "dft", "energy_above_hull_meV_per_atom": 22, "magnetic_order": "none"}, "notes_on_the_results": {"notes": ["By Löwdin's projections, In1's p orbital along the axis of Vzz holds 0.48 electrons, and the two across it 0.55 each on average; In2's p orbital along the axis of Vzz holds 0.52 electrons, and the two across it 0.52 each on average; In3's p orbital along the axis of Vzz holds 0.55 electrons, and the two across it 0.52 each on average. These counts move charge from anions to cations, so they compare only between sites with like neighbours, and to about 0.03 electron. In our tests an imbalance of under 0.2 electron followed the gradient poorly.", "The remaining notes are on the crystal's structure and ground state.", "The crystal lies 22 meV per atom above another structure of this formula, one built by analogy with a form of In₂S₃, in space group I4_1/amd.", "Another structure of this formula, a measured one (COD 2106380) in space group P6_1, lies 17 meV per atom below the crystal.", "At its size, the gap in r²SCAN+rVV10 is typically 20 to 40% too narrow, by our tests, and can be under half the real one."]}, "run_times": {"this_property": ["r²SCAN+rVV10 single point with electric field gradients (10 atoms, 180 k-points): 14 s on 16 vCPUs (Intel Xeon).", "r²SCAN+rVV10 single point (10 atoms, 180 k-points): 12 s on 16 vCPUs (Intel Xeon).", "Together these used 6.9 vCPU-minutes."]}}